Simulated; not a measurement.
{"formula": "Li4GeS4", "space_group": "Pnma", "property": "an insulator's quasiparticle gap, as photoemission measures it", "method": {"name": "a repeat of G₀W₀, starting from the crystal as relaxed in r²SCAN", "program": "VASP 6.6.1", "settings": {"start": "r²SCAN"}, "as_run": ["G₀W₀ was repeated only on a coarser k-mesh and with the smaller bases, with no estimate of the repeat's own error. The corrections for finer meshes and for the largest basis are our DFT code's in both results, and are unchecked."], "by_quantity": ["band gap, least direct gap: G₀W₀ from r²SCAN"], "the_first_calculation_in_general": "One step of many-body perturbation theory corrects a starting functional's band edges for screened exchange and correlation. Excitons, phonons and spin–orbit coupling, which usually lower absorption edges, are left out. Started from r²SCAN it averaged 0.1 eV above 24 simple solids' measured gaps, and started from HSE06 0.3, scattering by 0.2. From r²SCAN, shallow filled d levels left gaps too narrow, by 1.4 eV in CuCl and 0.5 in ZnO, probably partly because our basis is incomplete. Our DFT code calculates the quasiparticle levels. Our own scripts extrapolate them in plane waves and k-points, interpolate the corrections onto the crystal's denser bands, and for heavy atoms may estimate spin–orbit coupling from its effect in r²SCAN."}, "caution": "Some of these results are doubtful; see the notes after them.", "structure": {"cell": {"a": 14.056, "b": 7.744, "c": 6.172}, "sites": [["Li", "4a", 0, 0, 0], ["Li", "4c", 0.0874, 0.25, 0.3724], ["Li", "8d", 0.1778, 0.5012, 0.8135], ["Ge", "4c", 0.4112, 0.25, 0.851], ["S", "4c", 0.0621, 0.25, 0.7684], ["S", "4c", 0.414, 0.25, 0.2091], ["S", "8d", 0.1563, 0.5141, 0.2186]], "relaxed_in": "r²SCAN", "starting_structure": "a measured one from the Crystallography Open Database"}, "values": {"band_gap_by_G₀W₀_from_r²SCAN_in_eV": 4.59, "least_direct_gap_by_G₀W₀_from_r²SCAN_in_eV": 4.66, "excess_of_the_least_direct_gap_over_the_band_gap_by_G₀W₀_from_r²SCAN_in_eV": 0.07}, "notes_on_the_results": {"notes": ["VASP repeated G₀W₀ from r²SCAN on the ground state's structure, with its own PAW files, on 2 k-points. A band edge lies off that mesh, so the two codes are taken to differ there as they do on it. VASP also repeated the runs that extrapolate the basis, up to a cutoff of 165 eV in the screening, on a coarse mesh. The corrections for finer meshes and higher cutoffs are our DFT code's.", "Band gap by G₀W₀: 4.59 eV with VASP's runs in place of those of our DFT code, against 4.56 from our DFT code alone. The least direct gap is 4.66 eV, against 4.63.", "G₀W₀ was repeated only on a coarser k-mesh and with the smaller bases, with no estimate of the repeat's own error. The corrections for finer meshes and for the largest basis are our DFT code's in both results, and are unchecked."]}, "run_times": {"this_calculation": ["VASP, G₀W₀@r²SCAN quasiparticle energies with their ground state, 3 runs (36 atoms, 2 k-points): from 19 min (1,620 bands, 100 eV screening cutoff) to 62 min (3,360 bands, 165 eV screening cutoff) on 60 vCPUs, summing to 2.0 h."]}}